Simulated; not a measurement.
{"formula": "Ca4SiN4", "space_group": "P2_1/c", "property": "point defect", "of": {"defect": "Ca vacancy", "site": ["Ca", "4e", 0.3548, 0.6514, 0.2317]}, "method": {"name": "r²SCAN supercell at one k-point, searched from several starting structures in PBEsol, corrected for its size, and set against HSE06's band edges", "program": "VASP 6.6.1, with our DFT code for the band edges and the permittivity, and pydefect 0.10.1 for the correction", "known_error": "This sort of defect wasn't checked systematically, but donors' levels deeper than 0.1 eV were 0.4 eV from measured ones on average, and anion vacancies' 0.6 eV, and localised holes were up to 0.8 eV too deep; formation energies were 0.5 eV off for Schottky and Frenkel pairs, nearly all in halides, and a like calculation of neutral oxygen vacancies was 0.8 eV off."}, "notes": ["At a charge of 0 or above, the vacancy's holes can bond the anions around it in many ways. So further starting structures brought those anions together, or moved one towards the empty site. The most promising new structures, if any, were also relaxed in r²SCAN, and count where it finds them clearly lower. A still lower one isn't ruled out.", "N₂ is taken as no richer than at 1000 K and 1 bar, and all else is at 0 K.", "The remaining notes are on the crystal's structure and ground state.", "The gap in r²SCAN is typically 20 to 30% too narrow, by our tests."], "caution": "Some of these results are doubtful; see the notes after them.", "values": {"host_band_gap_eV": 2.46, "stable_charges": null, "transition_levels": [{"charges": "0/-1", "above_valence_band_eV": null, "below_conduction_band_eV": null}, {"charges": "-1/-2", "above_valence_band_eV": 1.19, "below_conduction_band_eV": 1.28, "kind": "hole localised at the defect"}], "formation_energy_with_fermi_level_at_valence_band_top_eV": {"+2": 2.6, "0": null, "-1": 4.56, "-2": 5.74}, "formation_energy_with_fermi_level_in_mid_gap_eV": 3.28, "growth_for_these_energies": {"favours_the_defect": "most", "chemical_potentials_from_elements_at_0_K_eV": {"Ca": -1.02}, "in_equilibrium_with": ["N₂ gas at 1000 K and 1 bar", "solid Ca₅Si₂N₆ from the Materials Project"]}, "opposite_growth": {"chemical_potentials_from_elements_at_0_K_eV": {"Ca": -0.25}, "in_equilibrium_with": ["solid Ca₅Si₂N₆ from the Materials Project", "solid Ca₂N from the Materials Project"], "adds_to_formation_energy_eV": 0.77}, "unpaired_electrons": {"-1": 1, "-2": 0}, "capture_of_a_carrier": {"charge_before": -1, "captures": "electron", "zero_phonon_line_eV": 1.28, "relaxation_energy_eV": 0.7, "mean_phonon_energy_meV": 64, "huang_rhys_factor": 11.0, "classical_barrier_to_nonradiative_capture_eV": 0.12, "emission_peak_if_radiative_eV": 0.58, "emission_width_at_300_K_eV": 0.54}}, "structure": {"cell": {"a": 9.138, "b": 5.958, "c": 10.952, "beta": 116.29}, "sites": [["Ca", "4e", 0.0459, 0.0805, 0.3787], ["Ca", "4e", 0.149, 0.0776, 0.154], ["Ca", "4e", 0.3548, 0.6514, 0.2317], ["Ca", "4e", 0.4194, 0.244, 0.4563], ["Si", "4e", 0.233, 0.6464, 0.4516], ["N", "4e", 0.0941, 0.7458, 0.5114], ["N", "4e", 0.1626, 0.0684, 0.8256], ["N", "4e", 0.3001, 0.621, 0.8885], ["N", "4e", 0.3984, 0.5306, 0.6047]], "relaxed_in": "r²SCAN", "starting_structure": "a measured one from the Crystallography Open Database"}, "ground_state": {"method": "r²SCAN", "program": "our DFT code", "energy_above_hull_meV_per_atom": 0, "magnetic_order": "none"}, "notes_on_the_results": {"notes": ["Charges from +4 to −2 were calculated, in a supercell of 72 atoms whose images lie 10.9 Å apart. There, at one mean-value k-point, away from Γ, VASP relaxed 49 defect structures with PBEsol, and then, with r²SCAN, the best at each charge that the defect held. A relaxation stops, often at its first step in the second functional, once it is predicted to gain under 4 meV more in the first or 8 meV in the second, and that gain is counted. One that runs out of steps may have up to 50 meV left. The size correction (after Kumagai and Oba) uses a static permittivity of 13.2 to 17.7 by axis. Of three sites it is on the one that is lowest at a charge of −2, by 0.35 and 0.51 eV in PBEsol. Its other charges were started only there, and on another site its levels may differ. Of the four sites that Ca has, only three were calculated.", "Aligned by the mean electrostatic potential, HSE06's valence-band top lies 0.52 eV below r²SCAN's, and its conduction-band bottom 0.11 eV above r²SCAN's, whose gap is 1.84 eV with the supercell's settings. Unless it is said below, a deep level stays put while those edges move, so its depth changes by that edge's shift.", "The level (0/−1) isn't given: a further hole may well be held like the one before it, but this method can't show how deeply. At the level (−1/−2) the hole is localised on a pair of N that were 2.73 Å apart. Its energy is taken from the orbital that it empties, in the distorted cell with that orbital filled, since r²SCAN would spread it out, and moves with the valence-band top from r²SCAN to HSE06.", "At a charge of −2, its 5 nearest N (at first 2.41 to 2.73 Å away) move about 0.2 Å outwards. At a charge of +2, one N atom nearby moves 2.3 Å, and then has 1 N at 1.28 Å. At a charge of −1 the defect has the localised hole. It is shared by two N, which close from 2.73 to 2.53 Å and hold 44% and 32% of its orbital.", "At a charge of −1 the defect can capture an electron from the conduction-band bottom, which frees 1.28 eV. The atoms then move, by 1.7 amu^½ Å in mass-weighted distance, and give 0.70 eV to phonons, so the emission peaks at 0.58 eV. Of that relaxation, 0.22 eV is the correction for the cell's size, mostly for the ions' polarisation beyond it. The motion and its forces are only those within the cell. By the forces that set off that motion, the phonons' mean energy is 64 meV, and so the Huang–Rhys factor is 11. That makes the band 0.50 eV wide at half its height in the cold, and 0.54 eV at 300 K. The two states' parabolas cross 0.12 eV up, which is the classical barrier to capture without light. Any error in HSE06's gap passes into these energies. Stiff modes rule the phonons' mean energy, so the Huang–Rhys factor is a lower bound. In our tests in GaN, this method's emission peaks were 0.15 to 0.9 eV too low.", "These further numbers aren't settled. A state at a charge of +3 isn't counted, since this method can't put a further, loosely held hole on the same footing as the trapped first one. If it is counted, then by r²SCAN's own states, at +4, +3, +2, +1, 0, −1 and −2, without the trapped one, the metastable (0/−1) lies 0.19 eV above the valence-band top, (+3/+2) lies 0.69 eV above the valence-band top and (+1/−2) lies 0.80 eV above the valence-band top. A carrier in a wide orbital is counted from its band edge there, and moves with it from r²SCAN to HSE06. The energy of so spread a hole depends on the cell. At its one k-point, the perfect crystal's highest filled level lies 0.06 eV below the valence-band top.", "By this method a hole also traps itself in the perfect crystal, by 0.31 eV, so no more than the rest of its depth binds it to the defect. Whether a charge more positive than 0 is stable isn't known, since that turns on an energy that this method can't give.", "These numbers aren't settled, and are only for information. The charges that came out stable are +2, −1 and −2. With the Fermi level at the valence-band top, the formation energy came out at 3.35 eV at a charge of +1 and 4.40 eV or less at 0. A bound isn't a run's energy, but that of the next charge with a weakly bound carrier added. Counted from the valence-band top, the runs put the level (+2/−1) at 0.65 eV.", "Only the nearest neighbours are listed, so longer bonds may be left out. HSE06 often makes so wide a gap too narrow, by a few tenths of an eV or, in the widest, by over 2 eV, so levels may lie further from one edge or both than is given, and one just inside the true gap may be missed. The edges' error also passes into the formation energies of charged states, and of those with a shallow or localised carrier.", "The remaining notes are on the crystal's structure and ground state.", "Learned potentials relaxed some other structures of this formula and put them higher, and DFT didn't calculate them, so one may still be lower."]}, "run_times": {"this_property": ["Our DFT code, r²SCAN single point (36 atoms, 24 k-points): 13 s on 4 vCPUs (Intel Xeon 6975P-C).", "Our DFT code, HSE06 single point (36 atoms, 24 k-points): 2.1 min on 32 vCPUs (AMD EPYC).", "Our DFT code, r²SCAN single point with band energies (36 atoms, 50 k-points, bands at 4 k-points): 9 s on 16 vCPUs (AMD EPYC).", "Our DFT code, r²SCAN DFPT Γ-point phonons, permittivity and Born charges with their ground state (36 atoms, 36 k-points, further k-points of its own for the field's response): 1.9 min on 16 vCPUs (AMD EPYC).", "pydefect, finite-size charge corrections, 58 runs: 2 to 3 s each on 4 vCPUs, summing to 2.1 min.", "Its runs, timed or not, include those on the perfect crystal, and any on an element, but not those behind its hull of competing phases."]}}